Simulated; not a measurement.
{"formula": "NbFe4Al", "space_group": "F-43m", "property": "relaxed structure and formation energy", "method": {"name": "r²SCAN", "program": "dft", "known_error": "On magnetic metals in our tests, it missed measured formation enthalpies by 0.08 eV per atom and volumes by 2% on average. Its competing phases and elements may have used any of our builds. Put on one zero, their energies agreed within 0.13 meV per atom in nine of ten, but about one magnetic run in fifty ended in another state."}, "notes": ["A learned potential took the relaxation's first steps, and DFT finished it. No distortion of lower symmetry was looked for, except any that an order of spins or orbitals brings, so the crystal may be unstable against one.", "The hull is built from a list of measured and predicted phases of these elements, in the same method. Most of those were relaxed by a learned potential and then loosely by DFT, which in a few left the potential's cell as it was.", "In our tests the cohesive energies of 22 transition metals missed by 0.4 eV per atom on average, and a compound carries its elements' errors in proportion.", "The states at the Fermi level are averaged over about 0.1 eV.", "The formation energy is relative to bcc Nb, ferromagnetic bcc Fe and fcc Al.", "r²SCAN puts the magnetic metals Cr, Fe and Co too low in energy beside many of their compounds, so one that has been made can seem unstable, most of all where that element is among its competing phases. In our tests, the formation energies of CoSb, Co₂P, Zr₂Co, HfCo₂, FeGe, FeSi and Cr₃Si lay about 0.1 to 0.2 eV per atom above measured ones, but those of Pt's alloys with Cr or Fe (CrPt₃, FePt, FePt₃ and Fe₃Pt) lay about as far below.", "r²SCAN can give a metal moments that are too large, or that the real one lacks, and can choose the wrong order."], "values": {"formation_energy_eV_per_atom": -0.135, "energy_above_hull_meV_per_atom": 35, "cohesive_energy_eV_per_atom": 4.92, "band_gap_eV": 0.0, "states_at_fermi_level_per_eV_per_atom": 0.49, "unenhanced_sommerfeld_coefficient_mJ_per_K2_per_mol_of_atoms": 1.15, "density_g_per_cm3": 7.28, "volume_Å3_per_atom": 13.05, "magnetic_order": "ferrimagnetic", "kind_of_order_is_decided_in_this_method": true, "net_moment_μB_per_formula_unit": 7.74, "dimensions_of_bonding": 3, "is_polar": false, "nearest_neighbours_Å": {"Fe–Fe": 2.39, "Fe–Al": 2.81, "Nb–Fe": 2.82}, "neighbours": {"Nb": "12 Fe at 2.82 Å and 4 Al at 2.94 Å", "Fe": "6 Fe (3 at 2.39 and 3 at 2.41 Å), 3 Al at 2.81 Å and 3 Nb at 2.82 Å [icosahedron]", "Al": "12 Fe at 2.81 Å and 4 Nb at 2.94 Å"}, "lowest_mixture_of_other_formulas": [{"formula": "Fe5Al", "space_group": "C2/m", "share_of_atoms": 0.5, "formation_energy_eV_per_atom": -0.138, "structure_is_by_analogy": true}, {"formula": "Nb2Fe3Al", "space_group": "P6_3/mmc", "share_of_atoms": 0.5, "formation_energy_eV_per_atom": -0.202, "structure_is_from": "Alexandria"}], "energy_above_that_mixture_meV_per_atom": 35}, "structure": {"cell": {"a": 6.792}, "sites": [["Nb", "4a", 0, 0, 0], ["Fe", "16e", 0.6244, 0.6244, 0.6244], ["Al", "4c", 0.25, 0.25, 0.25]], "relaxed_in": "r²SCAN", "before_relaxation": {"source": "a calculated one from the Alexandria database", "space_group": "F-43m", "cell": {"a": 6.756}, "sites": [["Nb", "4a", 0, 0, 0], ["Fe", "16e", 0.6248, 0.6248, 0.6248], ["Al", "4c", 0.25, 0.25, 0.25]]}}, "notes_on_the_results": {"notes": ["Learned potentials relaxed some other structures of this formula and put them higher, and DFT didn't calculate them. The nearest is in space group P-3m1, and is estimated to lie about 70 meV per atom higher.", "The relaxed crystal is itself among the listed phases, one from Alexandria."]}, "run_times": {"relaxation_and_ground_state": ["The learned potential PET-OMat, first guess at the structure, which DFT may not use (6 atoms): 12 s on 4 vCPUs (AMD EPYC).", "r²SCAN single point, 2 runs (6 atoms, spin-polarised): 12 s (5×5×5 k-mesh) and 19 s (8×8×8 k-mesh, light settings) on 4 vCPUs (AMD EPYC).", "r²SCAN relaxation (6 atoms, 8×8×8 k-mesh, spin-polarised, 8 steps): 20 s on 4 vCPUs (AMD EPYC).", "r²SCAN relaxation (12 atoms, 256 k-points, spin-polarised, 8 steps): 22 s on 16 vCPUs (AMD EPYC).", "r²SCAN single point, 13 runs: from 5 s (6 atoms, 8×8×8 k-mesh, light settings) to 26 s (6 atoms, 8×8×8 k-mesh, spin-polarised, light settings) on 4 vCPUs (AMD EPYC), summing to 3.4 min.", "r²SCAN single point, 3 runs (12 atoms, spin-polarised): from 11 s (256 k-points, light settings) to 13 s (576 k-points) on 16 vCPUs (AMD EPYC), summing to 36 s.", "r²SCAN single point with band energies (6 atoms, 10×10×10 k-mesh, bands at 108 k-points, spin-polarised): 23 s on 4 vCPUs (AMD EPYC).", "Together these used 35 vCPU-minutes."]}}